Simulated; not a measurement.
{"formula": "Ba2AgGaSe5", "space_group": "Cmc2_1", "property": "band gap", "method": {"name": "HSE06, without phonons or spin–orbit coupling, but for the values that name the coupling", "program": "dft", "known_error": "In our tests on 80 compounds of Cu or Ag, HSE06 missed the measured gap by 0.35 eV on average, and was usually too narrow."}, "notes": ["Coordinates of k are in the reciprocal axes of the conventional cell."], "values": {"band_gap_eV": 0.91, "gap_type": "direct", "valence_top_at": "zone-boundary point k = (0, 1, 0)", "conduction_bottom_at": "zone-boundary point k = (0, 1, 0)", "least_direct_gap_eV": 0.91, "band_gap_with_spin_orbit_eV": 0.91}, "structure": {"cell": {"a": 4.258, "b": 21.344, "c": 10.996}, "sites": [["Ag", "4a", 0, 0.1852, 0], ["Ba", "4a", 0, 0.0534, 0.2197], ["Ba", "4a", 0, 0.1793, 0.5952], ["Ga", "4a", 0, 0.4049, 0.337], ["Se", "4a", 0, 0.0523, 0.9305], ["Se", "4a", 0, 0.293, 0.3465], ["Se", "4a", 0, 0.3302, 0.6643], ["Se", "4a", 0, 0.3648, 0.8766], ["Se", "4a", 0, 0.4398, 0.1323]], "relaxed_in": "r²SCAN+rVV10", "starting_structure": "a calculated one from the Alexandria database"}, "ground_state": {"method": "r²SCAN+rVV10", "program": "dft", "energy_above_hull_meV_per_atom": 81, "band_gap_eV": 0.36, "magnetic_order": "none"}, "notes_on_the_results": {"notes": ["Spin–orbit coupling doesn't change the gap in r²SCAN on this structure, and so is taken not to change HSE06's."]}, "run_times": {"this_property": ["HSE06 single point with band energies (18 atoms, 60 k-points, bands at 3 k-points): 59 s on 32 vCPUs (AMD EPYC).", "HSE06 single point (18 atoms, 60 k-points): 47 s on 32 vCPUs (AMD EPYC).", "r²SCAN single point, 2 runs (18 atoms): 24 s (24 k-points) and 50 s (80 k-points) on 4 vCPUs (AMD EPYC).", "r²SCAN single point with band energies (18 atoms, 40 k-points, bands at 69 k-points): 34 s on 16 vCPUs (Intel Xeon).", "r²SCAN single point with band energies (18 atoms, 40 k-points, bands at 11 k-points): 42 s on 4 vCPUs (AMD EPYC).", "r²SCAN+SOC single point with band energies (18 atoms, 40 k-points, with a search for the band edges over many further k-points): 2.1 min on 16 vCPUs (AMD EPYC).", "Together these used 1.8 vCPU-hours.", "Of these, the runs added for a study of the band edges with spin–orbit coupling (methods run: r²SCAN, r²SCAN+SOC) used 50 vCPU-minutes.", "A calculation may also rest on runs that weren't added for it."]}}